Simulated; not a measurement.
{"formula": "Na2OsO4", "space_group": "P-62m", "property": "lattice thermal conductivity", "of": {"temperature_K": 300}, "method": {"name": "harmonic phonons by finite displacements in r²SCAN", "program": "Our DFT code for the forces and phonopy 4.13 for the interpolation, with our own scripts for the force constants and sums", "known_error": "In our tests of r²SCAN, 11 of 136 crystals with a measured structure had an imaginary mode, and in 7 crystals whose lowest mode was at 20i to 73i cm⁻¹, VASP's lay within 9 cm⁻¹ of it."}, "notes": ["The values leave out spin–orbit coupling.", "The remaining notes are on the crystal's structure and ground state.", "A real form can lie above another if it is made at high pressure or temperature. DFT can also misrank two forms, as r²SCAN puts rutile above anatase, and hcp Co above bcc."], "caution": "Some of these results are doubtful; see the notes after them.", "structure": {"cell": {"a": 9.495, "c": 3.159}, "sites": [["Na", "1a", 0, 0, 0], ["Na", "2d", "1/3", "2/3", 0.5], ["Na", "3g", 0.3049, 0, 0.5], ["Os", "3f", 0.6703, 0, 0], ["O", "3g", 0.5425, 0, 0.5], ["O", "3g", 0.8064, 0, 0.5], ["O", "6j", 0.2159, 0.4325, 0]], "relaxed_in": "r²SCAN", "starting_structure": "a calculated one from the Materials Project"}, "values": {"conductivity_W_per_m_K": null}, "ground_state": {"method": "r²SCAN", "program": "our DFT code", "energy_above_hull_meV_per_atom": 10, "magnetic_order": "none"}, "notes_on_the_results": {"notes": ["No conductivity was calculated, since the Boltzmann equation needs every phonon to be real.", "There are imaginary modes at 4 of the 6 wavevectors that were calculated. The lowest calculated mode is 190i cm⁻¹ at A. It has 86% of its kinetic energy on O and 13% on Os, and moves the atoms mostly perpendicular to c. O moves furthest. So the crystal would distort at 0 K, unless zero-point motion prevents it. Heat can make such a structure stable, which harmonic phonons can't show.", "The remaining notes are on the crystal's structure and ground state.", "The crystal lies 10 meV per atom above another structure of this formula, one built by analogy with a form of Na₂UO₄, in space group Pba2.", "At its size, the gap in r²SCAN is typically 20 to 40% too narrow, by our tests, and can be under half the real one."]}, "run_times": {"this_property": ["Our DFT code, r²SCAN single point, 87 runs: from 38 s (21 atoms, 576 k-points) to 12 min (84 atoms, 144 k-points) on 16 vCPUs, summing to 5.8 h.", "Our DFT code, r²SCAN DFPT permittivity and Born charges with their ground state (21 atoms, 192 k-points, further k-points of its own for the field's response): 37 s on 16 vCPUs (AMD EPYC).", "phonopy, phonon spectrum and thermal properties from given force constants (21 atoms): 5 s on 4 vCPUs (AMD EPYC).", "phonopy, phonon density of states from given force constants (21 atoms): 2 s on 4 vCPUs (AMD EPYC).", "Together these used 93 vCPU-hours."]}}